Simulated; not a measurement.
{"film": "amorphous In–Ga–Zn oxide (In:Ga:Zn = 10:1:1)", "defect": "one added F", "series": "Added F atoms in amorphous In–Ga–Zn oxide (In:Ga:Zn = 10:1:1), from site to site", "method": "Plane-wave PAW DFT in our DFT code, at the one k-point (¼, ¼, ¼) and at the film's own fixed lattice. r²SCAN found the structures, with the middle of a smooth cutoff at 330 eV in the searches and then at 540 eV. HSE06, DD-PBE0 and HISS are single points at those structures, at 510 eV. DD-PBE0 has 1/ε∞ = 0.25 of exact exchange, by the film's calculated ε∞, and HISS is a double range-separated hybrid. An even number of electrons was relaxed without spin, and then tested for a lower magnetic state in r²SCAN, but not in the hybrids. \"HSE06, relaxed\" is no single point, but has each structure converged again in HSE06. At each charge DFT relaxed starting structures about the site. Where a first round of those gave a form of the wanted sort, with an even number of electrons, a learned potential proposed more. The lowest form of that sort was taken, which needn't be the lowest in the cell. Where hops were searched, it then settled, step by step, into any lower minimum that it reaches with its charge kept, either over less than 0.2 eV or, if that minimum is no hop away, by a way no higher than its lowest hop. The film wasn't annealed about it. Only the ion F⁻ was searched, between the film's atoms or in the place of an O that it pushes out. The first starts lay within about 3.5 Å of the chosen O, and were followed wherever they relaxed to. A formation energy has the Fermi level at the same method's conduction edge, counts F from ½F₂ at rest, and has Kumagai and Oba's correction for a charge's images. The edges are from a 2×2×2 mesh through Γ. Electrons that spread over more than a quarter of the atoms are the band's, and give no value. Atoms' charges and spins, lengths and harmonic wavenumbers are r²SCAN's, the last with all but the defect's own atoms held. A free energy adds the ideal gases, those atoms' modes and an O₂'s spin states, less the chosen O's three modes for each O of the film that those atoms include or replace, and no other change in the film's vibrations or edges. To see whether the glass itself had relaxed, each of r²SCAN's forms was undone and relaxed, which can miss a gain. A form one hop away wasn't, and may include one. It's the end of a hop that was recorded, and others may end lower. In, Ga and Zn count as bonded to O, F or N within 2.65, 2.35 and 2.5 Å, and to Cl within 0.35 more. Two anions are bonded within 2.1 Å, or 2.3 with Cl. A metal's count of O leaves out an added O₂. Its bond to O is broken or made if it passes that length by 0.15 Å on both sides. Coordinates are in Å from the middle of the defect's anions, or from the O that has most of a lone hole, as are a form's distances to the chosen site and to other forms. The film's change leaves out any atom that is added or taken out, with its bonds.", "film's_making": "The film is modelled by 7 cubic, periodic and stoichiometric cells of 177 atoms, with no surface and no hydrogen of their own. A learned potential cooled each from a melt, at 30 K/ps from 1,900 to 700 K, at no pressure. Most compositions were cooled more slowly, but those like this one then tend to crystallise. 1 more of this film's cells was dropped for beginning to crystallise. r²SCAN relaxed the cells to zero pressure, though a cube keeps a shear stress of about 1 GPa, and aged them: it put a vacancy (neutral, and +2) or a proton at each O, or a hydride beside each metal atom, relaxed, undid that and relaxed again, and kept any form that was over 0.04 eV lower with no O–O or metal–metal bond. A wider search can still find lower ones. A sputtered or ALD film isn't made so, and its structure may differ.", "known_errors": "At 30 sites of ten such defects in three compositions, r²SCAN's search was repeated with up to twice the starts and other random shakes. Of their 55 forms, 51 kept their energy within 0.05 eV. The other four differed by 0.3 to 0.5 eV (20 to 35% of r²SCAN's mean gap), two each way, so a search can miss a lower form. In cells four times as large, relaxed again in r²SCAN at the lower cutoff and with no new search, 55 formation energies moved by 0.13 eV, and 39 levels by 0.12 (root mean squares; both about 9% of that gap). Those of charged added O, of two holes and of two trapped electrons moved by up to 0.5. At the same structures, 16 r²SCAN levels differed in VASP by 0.04 eV, and 47 formation energies by 0.08 (root mean squares; 3 and 6% of that gap).", "lab_check": "No energy or level of this defect in an amorphous film was compared with a measurement, so those and their trends with composition are unchecked. In crystals, the enthalpies of making ZnF₂ and GaF₃ from their metals' oxides and F₂, with O₂ given off, were compared with measured ones, at 298 K and with r²SCAN's harmonic modes. HSE06's were 2.5% off (0.05 eV for each F; a root mean square), within our bar of 0.2 eV, r²SCAN's and DD-PBE0's 3%, and HISS's 6%. HSE06's gap of amorphous InGaZnO₄ is 21% under measured ones, and DD-PBE0's and HISS's are 8 to 9% over.", "cell": {"atoms": "In60 Ga6 Zn6 O105", "side_Å": 13.24, "film's_density_g/cm³": 6.57}, "site": "cell 3, site 150, an O that was chosen at random, apart from its cell's others", "cell's_gap_eV": {"r²SCAN": 0.88, "HSE06": 1.93, "DD-PBE0": 2.62, "HISS": 2.84, "HSE06, relaxed": 2.02}, "calculated_static_permittivity_in_the_correction": 14.6, "charges": [{"charge": "−1", "starting_structures": "45", "it_is": "a fluoride ion", "its_anions": [{"atom": "F", "its_metals_(and_how_many_O_each_has)": "In at 2.19 Å (4 O), In at 2.28 Å (5 O), In at 2.32 Å (4 O)", "Bader_charge_e": -0.81}], "from_the_chosen_site_Å": 5.62, "film's_change": {"furthest_move": "O by 1.18 Å", "move_over_0.5_Å": "1 O", "bonds_broken": "2 In–O", "bonds_made": "1 In–O"}, "atoms_within_3.5_Å_xyz": "F 0.00 0.00 0.00; In 0.14 1.44 -1.65; In -0.40 -0.11 2.24; In -0.09 -2.26 -0.51; O 1.54 -1.85 0.67; O -2.08 0.83 1.17; Zn 2.64 -0.38 0.03; O 2.10 0.82 -1.46; O -1.50 0.23 -2.24; O 0.58 1.82 2.37; In -3.02 -0.15 -0.51; O -2.09 -2.27 -0.58; O -0.15 3.11 -0.42; O 0.61 -2.06 -2.44; O -1.42 -2.06 2.16; In -1.20 2.79 1.48", "its_own_atoms'_wavenumbers_cm⁻¹": [360, 316, 201], "formation_energy_eV": {"r²SCAN": -2.39, "HSE06": -2.31, "DD-PBE0": -2.62, "HISS": -3.04, "HSE06, relaxed": -2.33}, "of_which_the_images'_correction_in_r²SCAN_eV": 0.07, "to_add_for_a_free_energy_eV": {"against": "1 bar of F₂", "100 °C": 0.33, "250 °C": 0.45}}], "note_on_the_runs": "A run of rough relaxations has up to four, with the time of all and the steps of the longest.", "run_times": ["rough r²SCAN relaxations of a search, in our DFT code, 13 runs (177 to 178 atoms): 91 to 1,683 s each on 4 vCPUs (AMD EPYC, Intel Xeon).", "relaxations with a learned potential, and not DFT (178 atoms): 11 s on one shared H100.", "r²SCAN relaxation and single point, in our DFT code, 2 runs (177 to 178 atoms): 276 to 339 s each on 8 vCPUs (AMD EPYC, Intel Xeon).", "single points in HSE06, DD-PBE0, HISS, with the search for lower states, in our DFT code (178 atoms): 45 s on one H100.", "HSE06 relaxation and single point, in our DFT code (178 atoms): 32 s on one H100.", "r²SCAN force constants by finite differences, in our DFT code, 2 runs (177 to 178 atoms): 233 to 243 s each on 8 vCPUs (AMD EPYC).", "the molecule F₂ in each method, with its modes, in our DFT code (2 atoms): 194 s on 8 vCPUs (AMD EPYC 9755).", "rough r²SCAN relaxations of a search, in our DFT code (177 atoms): 65 s on 8 vCPUs (AMD EPYC).", "single points in HSE06, DD-PBE0, HISS, with the search for lower states, in our DFT code (177 atoms): 40 s on one H200.", "HSE06 relaxation and single point, in our DFT code (177 atoms): 21 s on one H200.", "single points in r²SCAN, HSE06, DD-PBE0, HISS, with the search for lower states, in our DFT code (177 atoms): 129 s on one H200.", "single points in HSE06, with the search for lower states, in our DFT code (177 atoms): 39 s on one H200."]}